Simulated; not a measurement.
{"material": "amorphous SiO₂/largely crystalline HfO₂ with an oxide layer of 50% La and 50% Zr", "family": "dipole layers between amorphous silica and largely crystalline hafnia", "design": {"dopant": "Zr", "codopant": "La", "share": 50}, "added_cations_1e14_per_cm2": {"La": 3.63, "Zr": 3.63}, "method": "Learned potentials made this structure. NEP89 quenched the two films, and PET-MAD relaxed them, and then, with every mass set to 25 u, melted the middle of the stack at 5000 K, held it at 3200 K for 4.5 ps, cooled it to 1400 K in 9 ps and then to 100 K, and relaxed it. r²SCAN at 500 eV (PAW, Γ point, dipole correction) then relaxed it for up to 12 steps, towards 0.12 eV/Å. Atoms tagged 0 stayed where the potentials put them, and those tagged 2 moved as one body. The undoped stacks' and crystalline oxides' values were calculated beforehand in the DFT code, with the same PAW files. A threshold shift is the vacuum step of a blank, which is the same stack with a layer of HfO₂, less this stack's.", "check_against_measurements": "This method missed its check: for six elements, differences between mean shifts were 0.32 V off, where 0.25 was allowed and predicting no change gives 0.44. That supports a large change's direction, and not its size. The other quantities are unchecked. No measured shift was compared for Zr.", "limits": "There is no silicon channel, gate metal or fixed charge, and the layer was put at the interface by hand. The potentials have no explicit long-range electrostatics. PET-MAD's energies favour large dipoles more than r²SCAN's do, so it probably exaggerates differences between layers. The slab's free faces can set its gap. The melt's height is fixed by an assumed volume for each oxide, which the added thickness mostly repeats.", "note": "This is one small glass. Its step scatters from glass to glass by 0.6 to 1.2 V, depending on the layer, so only the mean of many is a prediction. A state's shares are as the DFT code divides it among the atoms, and another division would give other shares.", "zero_of_the_shifts": "The blank only adds HfO₂ to HfO₂, which should shift nothing, yet its vacuum step lies 0.26 ± 0.05 V from that of the stack with no layer, for an unknown cause. So the zero of these shifts is unsure by about that much, and those from the blank were mostly more negative than the measured ones.", "threshold_shift_of_all_cells_V": {"mean": -0.437, "standard_error": 0.067, "cells": 128, "mean_from_the_stack_with_no_layer": -0.173}, "r2SCAN": {"vacuum_step_hafnia_less_silica_eV": -1.981, "slab_gap_eV": 4.208, "highest_filled_state_shares": {"Si": 0.04, "O": 0.95, "Hf": 0.0, "Zr": 0.01, "La": 0.0}, "lowest_empty_state_shares": {"Si": 0.0, "O": 0.4, "Hf": 0.58, "Zr": 0.02, "La": 0.01}, "threshold_shift_V": -0.421, "largest_force_left_eV_per_angstrom": 0.099, "dopants": {"La": {"effective_coordination_number": 5.65, "oxygen_bond_angstrom": 2.469, "share_of_its_oxygens_on_Si": 0.44, "share_of_its_oxygens_on_Hf": 0.5}, "Zr": {"effective_coordination_number": 4.97, "oxygen_bond_angstrom": 2.06, "share_of_its_oxygens_on_Si": 0.56, "share_of_its_oxygens_on_Hf": 0.28}}, "Si_O_Si_bridges": 40, "oxygens_on_one_Si": 16, "O_O_bonds": 0}, "structure_from_the_learned_potentials": {"cell_angstrom": [10.5, 10.5, 29.0], "elements": "Si O O O O O Si Si Si O O Si O O O O Si O Si O O Si Si O O O Si O O Si O O Si Si O Si O Si O O Si Si Si O O O O O Si O O O O O O O O O Si O O O Si O Si O Si O O O Si O Hf Hf Hf O O O O O O O O O O O O Hf Hf Hf O O Hf Hf Hf O Hf Hf O Hf Hf O O O O O Hf O O O Hf Hf O Hf O O O Hf O Hf O O O O O O O O Hf O O O O O O Hf Hf Hf O Hf O O O O O O O Zr La O Zr La Zr O O O O O O La O O O Zr La O", "tags": "1110001011101001010110000001010001111000110010010101001010110110100101012222112221122111111211222121212111221111211122122111122222122121222111221111111111111111111111", "positions_angstrom": [[9.689, 6.083, 10.966], [9.065, 5.172, 9.749], [4.459, 9.714, 9.781], [1.648, 9.165, 5.526], [3.771, 7.743, 5.148], [7.476, 1.032, 5.789], [3.461, 1.684, 12.287], [8.667, 5.42, 8.202], [6.748, 8.57, 14.099], [1.86, 1.509, 11.933], [6.571, 3.476, 10.759], [5.131, 8.196, 5.935], [0.245, 10.004, 12.631], [7.151, 5.95, 8.082], [3.136, 3.356, 7.091], [4.035, 8.096, 11.904], [9.757, 3.975, 6.18], [9.111, 5.371, 12.32], [4.71, 3.02, 7.063], [4.186, 2.42, 11.045], [2.002, 4.448, 9.215], [0.182, 9.459, 6.142], [2.316, 7.725, 5.844], [6.136, 0.165, 7.811], [9.752, 8.157, 5.804], [8.655, 4.036, 7.368], [6.038, 0.501, 6.251], [2.131, 9.635, 10.832], [9.465, 2.635, 5.374], [2.294, 5.685, 10.295], [4.958, 1.707, 6.125], [1.26, 6.576, 5.425], [10.224, 6.617, 5.99], [3.695, 9.46, 11.198], [2.128, 9.85, 14.543], [5.531, 2.422, 10.128], [5.738, 4.931, 13.569], [5.891, 5.716, 7.093], [1.317, 1.88, 8.393], [0.708, 3.971, 6.897], [5.988, 10.129, 9.364], [1.099, 2.658, 16.473], [0.189, 0.71, 8.552], [9.818, 6.382, 7.561], [9.931, 9.922, 15.068], [0.458, 9.828, 7.718], [9.933, 0.17, 5.426], [6.29, 0.984, 10.206], [9.016, 1.282, 6.142], [3.828, 2.222, 13.77], [6.062, 6.858, 5.919], [0.026, 0.485, 10.15], [9.345, 1.273, 7.763], [4.539, 5.926, 7.985], [3.095, 7.011, 9.694], [2.402, 7.455, 7.454], [7.333, 8.746, 12.579], [9.585, 5.311, 5.251], [1.043, 0.184, 11.394], [3.24, 5.312, 11.545], [4.741, 8.423, 7.506], [6.531, 6.508, 11.533], [0.667, 9.386, 14.095], [5.104, 2.772, 8.608], [7.376, 7.898, 11.188], [5.697, 9.625, 5.428], [1.774, 3.389, 7.962], [0.8, 6.158, 10.837], [5.662, 4.224, 6.493], [9.834, 6.374, 16.354], [3.788, 7.325, 8.261], [6.887, 8.88, 9.939], [4.374, 4.69, 23.412], [7.874, 9.942, 23.43], [6.124, 2.025, 22.316], [7.874, 0.91, 22.038], [2.47, 7.624, 20.061], [4.521, 7.597, 18.269], [6.126, 8.648, 23.8], [4.375, 3.437, 21.827], [7.878, 8.691, 21.845], [8.02, 5.024, 18.043], [7.865, 2.226, 18.184], [6.122, 5.837, 23.845], [6.121, 0.591, 23.851], [1.005, 2.708, 18.163], [6.107, 2.323, 20.115], [2.771, 6.344, 18.531], [4.496, 9.026, 19.637], [6.1, 6.195, 18.261], [6.199, 7.616, 20.186], [4.374, 0.909, 22.03], [9.613, 6.276, 18.534], [0.919, 3.886, 19.832], [4.374, 9.944, 23.427], [0.874, 0.911, 22.031], [0.874, 4.691, 23.418], [7.893, 3.653, 19.688], [4.377, 8.689, 21.844], [5.972, 1.289, 18.192], [7.873, 4.689, 23.416], [10.104, 2.026, 16.294], [2.624, 0.594, 23.848], [4.33, 2.469, 18.234], [0.923, 0.107, 18.244], [9.585, 4.826, 20.031], [2.626, 7.28, 22.325], [9.621, 3.398, 23.791], [9.673, 2.316, 20.1], [4.309, 10.428, 17.887], [4.383, 3.754, 19.776], [0.814, 9.088, 19.697], [9.627, 8.65, 23.801], [7.882, 8.86, 19.715], [9.591, 7.548, 20.208], [2.437, 1.712, 16.385], [7.875, 6.165, 22.032], [9.624, 2.028, 22.319], [7.868, 7.786, 15.053], [9.626, 7.281, 22.326], [2.626, 5.838, 23.845], [6.292, 10.118, 19.451], [9.497, 10.144, 19.858], [0.102, 8.15, 18.012], [2.606, 2.317, 20.175], [2.626, 3.398, 23.783], [0.87, 3.438, 21.834], [9.625, 0.593, 23.852], [2.624, 2.027, 22.314], [7.874, 3.438, 21.83], [5.347, 7.799, 14.189], [9.624, 5.838, 23.846], [0.876, 6.162, 22.031], [0.553, 7.758, 14.297], [0.875, 8.688, 21.844], [9.672, 1.136, 18.376], [0.874, 9.944, 23.426], [6.125, 7.28, 22.324], [6.123, 3.396, 23.785], [2.688, 1.11, 18.492], [2.693, 4.876, 20.108], [4.249, 5.046, 18.11], [4.376, 6.163, 22.027], [2.624, 8.65, 23.798], [5.944, 1.726, 16.202], [6.563, 10.082, 14.666], [3.144, 5.739, 14.33], [1.381, 6.182, 15.286], [8.049, 1.331, 15.128], [4.069, 0.135, 12.315], [7.238, 4.518, 12.257], [7.964, 5.323, 15.402], [4.433, 6.392, 12.828], [7.872, 3.386, 13.912], [8.935, 7.53, 10.844], [2.329, 6.981, 16.686], [6.158, 4.852, 19.798], [2.725, 10.08, 19.886], [8.49, 10.222, 17.361], [4.153, 0.05, 15.082], [7.855, 7.61, 18.056], [0.931, 5.423, 18.414], [1.417, 4.082, 15.773], [9.282, 8.548, 16.4], [4.305, 3.966, 15.464], [6.006, 5.494, 16.372]]}, "structure_after_r2SCAN": {"cell_angstrom": [10.5, 10.5, 29.0], "elements": "Si O O O O O Si Si Si O O Si O O O O Si O Si O O Si Si O O O Si O O Si O O Si Si O Si O Si O O Si Si Si O O O O O Si O O O O O O O O O Si O O O Si O Si O Si O O O Si O Hf Hf Hf O O O O O O O O O O O O Hf Hf Hf O O Hf Hf Hf O Hf Hf O Hf Hf O O O O O Hf O O O Hf Hf O Hf O O O Hf O Hf O O O O O O O O Hf O O O O O O Hf Hf Hf O Hf O O O O O O O Zr La O Zr La Zr O O O O O O La O O O Zr La O", "tags": "1110001011101001010110000001010001111000110010010101001010110110100101012222112221122111111211222121212111221111211122122111122222122121222111221111111111111111111111", "positions_angstrom": [[9.722, 6.193, 10.921], [9.044, 5.209, 9.775], [4.467, 9.721, 9.76], [1.648, 9.165, 5.526], [3.771, 7.743, 5.148], [7.476, 1.032, 5.789], [3.482, 1.821, 12.186], [8.667, 5.42, 8.202], [6.797, 8.713, 13.893], [1.886, 1.699, 11.798], [6.707, 3.502, 10.605], [5.131, 8.196, 5.935], [0.212, 10.261, 12.538], [7.151, 5.95, 8.082], [3.136, 3.356, 7.091], [3.837, 8.2, 11.903], [9.757, 3.975, 6.18], [9.126, 5.597, 12.323], [4.71, 3.02, 7.063], [4.274, 2.564, 11.01], [1.991, 4.454, 9.206], [0.182, 9.459, 6.142], [2.316, 7.725, 5.844], [6.136, 0.165, 7.811], [9.752, 8.157, 5.804], [8.655, 4.036, 7.368], [6.038, 0.501, 6.251], [2.096, 9.813, 10.724], [9.465, 2.635, 5.374], [2.305, 5.694, 10.266], [4.958, 1.707, 6.125], [1.26, 6.576, 5.425], [10.224, 6.617, 5.99], [3.636, 9.561, 11.144], [2.147, 10.099, 14.389], [5.604, 2.456, 10.094], [5.781, 4.998, 13.345], [5.891, 5.716, 7.093], [1.317, 1.88, 8.393], [0.708, 3.971, 6.897], [5.984, 10.161, 9.342], [1.078, 2.971, 16.155], [0.189, 0.71, 8.552], [9.818, 6.382, 7.561], [9.961, 10.219, 14.936], [0.458, 9.828, 7.718], [9.933, 0.17, 5.426], [6.295, 0.99, 10.221], [9.016, 1.282, 6.142], [3.859, 2.342, 13.66], [6.062, 6.858, 5.919], [-0.052, 0.599, 10.134], [9.345, 1.273, 7.763], [4.539, 5.926, 7.985], [3.112, 7.029, 9.695], [2.402, 7.455, 7.454], [7.377, 8.899, 12.379], [9.585, 5.311, 5.251], [1.04, 0.38, 11.308], [3.252, 5.315, 11.507], [4.741, 8.423, 7.506], [6.567, 6.632, 11.367], [0.683, 9.656, 13.972], [5.104, 2.772, 8.608], [7.438, 7.995, 11.033], [5.697, 9.625, 5.428], [1.774, 3.389, 7.962], [0.824, 6.207, 10.797], [5.662, 4.224, 6.493], [9.918, 6.664, 16.108], [3.788, 7.325, 8.261], [6.925, 8.911, 9.779], [4.444, 5.122, 23.058], [7.944, 10.374, 23.077], [6.194, 2.457, 21.962], [7.944, 1.342, 21.684], [2.567, 8.03, 19.719], [4.618, 7.956, 17.917], [6.195, 9.08, 23.446], [4.445, 3.869, 21.474], [7.947, 9.124, 21.491], [8.137, 5.346, 17.741], [7.918, 2.573, 17.854], [6.192, 6.269, 23.491], [6.19, 1.023, 23.498], [1.03, 3.07, 17.835], [6.162, 2.723, 19.767], [2.861, 6.731, 18.204], [4.562, 9.392, 19.292], [6.184, 6.536, 17.878], [6.273, 8.036, 19.842], [4.444, 1.341, 21.676], [9.697, 6.615, 18.26], [1.006, 4.269, 19.483], [4.443, 10.376, 23.073], [0.943, 1.343, 21.677], [0.944, 5.123, 23.064], [7.974, 4.021, 19.344], [4.446, 9.121, 21.49], [6.044, 1.642, 17.881], [7.942, 5.121, 23.062], [10.102, 2.292, 16.003], [2.694, 1.026, 23.494], [4.404, 2.847, 17.854], [0.976, 0.484, 17.931], [9.673, 5.2, 19.744], [2.695, 7.712, 21.971], [9.69, 3.83, 23.437], [9.724, 2.703, 19.759], [4.366, 10.787, 17.554], [4.455, 4.142, 19.413], [0.884, 9.478, 19.361], [9.697, 9.082, 23.447], [7.956, 9.271, 19.325], [9.644, 7.945, 19.873], [2.454, 2.08, 16.081], [7.944, 6.597, 21.678], [9.693, 2.46, 21.966], [7.94, 7.94, 14.803], [9.695, 7.713, 21.972], [2.696, 6.27, 23.492], [6.331, 10.514, 19.152], [9.59, 10.53, 19.6], [0.161, 8.506, 17.707], [2.68, 2.724, 19.816], [2.695, 3.83, 23.429], [0.939, 3.87, 21.48], [9.695, 1.025, 23.498], [2.694, 2.459, 21.96], [7.943, 3.87, 21.477], [5.415, 7.924, 13.989], [9.694, 6.27, 23.492], [0.945, 6.594, 21.678], [0.532, 8.035, 14.106], [0.944, 9.12, 21.49], [9.699, 1.463, 18.083], [0.944, 10.377, 23.073], [6.194, 7.712, 21.97], [6.192, 3.828, 23.431], [2.737, 1.49, 18.159], [2.783, 5.274, 19.774], [4.304, 5.411, 17.744], [4.445, 6.595, 21.673], [2.694, 9.082, 23.444], [6.011, 2.013, 15.879], [6.609, 10.216, 14.482], [3.238, 5.927, 14.216], [1.435, 6.465, 15.042], [8.106, 1.525, 14.778], [4.049, 0.257, 12.215], [7.282, 4.657, 12.05], [8.162, 5.475, 15.125], [4.461, 6.497, 12.699], [7.954, 3.519, 13.661], [8.999, 7.636, 10.694], [2.365, 7.371, 16.393], [6.226, 5.241, 19.436], [2.799, 10.482, 19.552], [8.483, 10.464, 17.231], [4.212, 0.224, 14.912], [7.916, 7.913, 17.735], [1.021, 5.793, 18.099], [1.258, 4.395, 15.436], [9.294, 8.771, 16.148], [4.446, 4.084, 15.302], [6.166, 5.693, 16.072]]}, "run_times": ["melt and quench of 2 cells with the learned potential PET-MAD, 64 runs (166 atoms): 2,901 to 5,282 s each on 4 vCPUs (AMD EPYC, Intel Xeon).", "r²SCAN relaxation, 128 runs (166 atoms): 140 to 1,942 s each on 16 vCPUs (AMD EPYC, Intel Xeon).", "HSE06 single point, 4 runs (166 atoms): 425 to 568 s each on 16 vCPUs (AMD EPYC)."]}